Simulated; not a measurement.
{"property": "binding energies and charge levels of a defect pair", "host": "silicon", "formula": "Si", "space_group": "Fd-3m", "defect": "Ge on a site of Si next to an interstitial Cl", "symbol": "Ge_Si–Cl_i", "method": "The defects' values and the gaps are calculated by DFT, and not measured. The main ones are the hybrid HSE06's, with r²SCAN's beside them where those were obtained. The program is the DFT code, a plane-wave PAW code, at 420 eV, with one mean-value k-point in each supercell. In every functional the cell is held at r²SCAN's lattice, and the host's sites and the distances between them are r²SCAN's. At each charge r²SCAN relaxed many starts in the small cell (sites, bonds made or broken, spins and random moves), and the best of those in the main cell. HSE06 then relaxed the best few at the charges that might be stable, with further starts where a carrier might settle on one atom. In the main cell the lowest states' energies add r²SCAN's change from that k-point to a 2×2×2 mesh. Charged cells have Kumagai and Oba's correction (Phys. Rev. B 89, 195205), by our own code, with the static permittivity. Band edges are the perfect crystal's in the same functional, a hybrid's from a coarse mesh plus r²SCAN's change to a fine one, and they aren't shifted to the measured gap. As a check of the size, r²SCAN's lowest structures were relaxed again in the large cell. There is no spin–orbit coupling, dispersion term or vibrational energy. Each run's spin is collinear and fixed. Open shells with no net spin were tried only on dangling bonds in a covalent crystal, or where some moments had turned over by themselves. Holes on separate anions were mostly tried only with parallel spins, so their net spin is undecided.", "known_error": "Against 60 measured levels of pairs, most of them in Si and none a deep one in an oxide, this method's HSE06 missed by 0.09 eV on average and by at most 0.42, so close levels or spins may be in the wrong order, and 14 of the 60 came out metastable or at or beyond a band's edge. Against 18 measured binding energies HSE06 missed by 0.21 eV on average and by at most 0.74, nearly always binding too strongly. Other functionals' values weren't checked against measurements. Levels in wide-gap oxides and nitrides are probably less sure, since they move with the share of exact exchange. The large cell moved about 95% of r²SCAN's levels and bindings by 0.09 eV or less, though it tends to move a layered host's further. Searching 61 defects again, with three times the random moves, found a lower state in HSE06 for 5 of them, by 0.2 to 0.5 eV, and at 7 of 183 stable charges.", "definitions": "The two parts are nearest neighbours of their kinds of site, and an interstitial lies beside its partner or on an atom beside it. A binding energy is the separate parts' energy less the pair's, so it's positive where they attract. At a fixed charge the parts share it in the cheapest way that their counted states allow, which may leave a hole (h⁺) or an electron (e⁻) to the crystal. At a given Fermi level each has its own stable charge, and electrons come and go at that level. A neutral defect is the lowest of its neutral state and its charged ones with their carriers given to the crystal, at the band's edge or self-trapped. Each charge has the lowest sites, shape and spin that were found for it, so a level may join states on unlike sites. Levels are thermodynamic. Stable charges, structures and unlabelled values are HSE06's. A level at or just beyond an edge is of a localised state, and may lie inside the real gap, above all where HSE06's is too narrow. Another functional's values are for the same charges, from its own valence band, and may lie outside its own gap. They're left out where no such state was obtained in it, or its lowest isn't counted. A state isn't counted if a carrier has over 30% of its weight spread on the far half of the atoms, so shallow, hydrogen-like levels are missing, and such a donor or acceptor shows as charged across the gap. Nor is one in which the host breaks down at an extreme charge, by joining its anions with more holes than the parts bring or by further atoms leaving their sites, though most that have a milder charge's shape do count, as do most pairs with v_O at +2. Such states weren't searched in full. A state's energy is its cell's less the perfect cell's, with its electrons exchanged at the valence band's top and no reservoir for its atoms. Its nearest atoms are in Å from its middle. An atom's moment is the spin in its share of the cell, which can be a neighbour's dangling bond's. A small v is a vacancy.", "notes_with_values_in_HSE06_unless_they_name_another_method": [], "band_gap_eV": {"HSE06": 1.14, "r2SCAN": 0.77}, "binding_energies": {"at_fixed_charge": [{"reaction": "Ge_Si(0) + Cl_i(+1) → Ge_Si–Cl_i(+1)", "binding_eV": {"HSE06": -0.02, "r2SCAN": -0.02, "r2SCAN_in_the_large_cell": -0.02}}, {"reaction": "Ge_Si(0) + Cl_i(0) → Ge_Si–Cl_i(0)", "binding_eV": {"HSE06": -0.03}}], "by_fermi_level_in_HSE06": [{"fermi_level": "the valence band's top", "reaction": "Ge_Si(0) + Cl_i(+1) → Ge_Si–Cl_i(+1)", "binding_eV": {"HSE06": -0.02}}, {"fermi_level": "mid-gap", "reaction": "Ge_Si(0) + Cl_i(+1) → Ge_Si–Cl_i(+1)", "binding_eV": {"HSE06": -0.02}}, {"fermi_level": "the conduction band's bottom", "reaction": "Ge_Si(0) + Cl_i(0) → Ge_Si–Cl_i(0)", "binding_eV": {"HSE06": -0.03}}], "between_neutral_defects_in_HSE06": {"binding_eV": {"HSE06": -0.03}, "with_their_carriers_in_the_crystal": []}}, "stable_charges_in_HSE06": [1, 0], "charge_transition_levels": [{"transition": "(+1/0)", "above_valence_band_eV": {"HSE06": 1.08}, "below_conduction_band_in_HSE06_eV": 0.06}], "levels_at_or_just_beyond_an_edge_in_HSE06": [{"transition": "(0/-1)", "above_valence_band_eV": {"HSE06": 1.2}, "below_conduction_band_in_HSE06_eV": -0.06}], "parts_alone": {"Ge_Si": {"stable_charges_in_HSE06": [0], "charge_transition_levels": []}, "Cl_i": {"stable_charges_in_HSE06": [1, 0], "charge_transition_levels": [{"transition": "(+1/0)", "above_valence_band_eV": {"HSE06": 1.07}, "below_conduction_band_in_HSE06_eV": 0.07}]}}, "states": [{"method": "HSE06, with r²SCAN's change to the finer mesh in its energy", "charge": 1, "stable_for_fermi_levels_eV": [0.0, 1.08], "net_spin_μB": 0, "structure": "One Cl lies between the sites, with 2 Si at 2.14 Å. One Ge lies on a 4-fold site of Si, with 4 Si at 2.36 to 2.41 Å. Those two atoms are 3.32 Å apart. Of the host's other atoms, these have drawn apart: Si–Si from 2.36 to 3.94 Å.", "energy_eV": {"HSE06": -4738.085}, "of_which_Kumagai_Oba_correction_eV": 0.171, "nearest_atoms": ["Cl -1.40 -0.35 0.81", "Ge 1.40 0.35 -0.81", "Si 0.33 -1.48 0.25", "Si -1.92 0.85 2.51", "Si 2.73 -1.05 -2.18", "Si 2.64 1.74 0.70", "Si -0.15 1.72 -2.04", "Si -1.41 -2.58 -0.91", "Si -3.05 1.96 0.75", "Si -2.97 -0.95 3.56", "Si -4.19 0.39 -0.65", "Si -2.81 -1.00 -2.04"], "next_state_found": {"method": "HSE06", "higher_by_eV": {"HSE06": 0.09}, "net_spin_μB": 0, "structure": "One Cl lies between the sites, with 1 Si at 2.12 Å and 1 Ge at 2.26 Å. One Ge lies 0.89 Å from a 4-fold site of Si, with 1 Cl at 2.26 Å and 3 Si at 2.34 to 2.42 Å. Those two atoms are 2.26 Å apart."}}, {"method": "HSE06, with r²SCAN's change to the finer mesh in its energy", "charge": 0, "stable_for_fermi_levels_eV": [1.08, 1.14], "net_spin_μB": 1, "structure": "One Cl lies between the sites, with 2 Si at 2.16 to 2.17 Å. One Ge lies on a 4-fold site of Si, with 4 Si at 2.36 to 2.40 Å. Those two atoms are 3.30 Å apart. Of the host's other atoms, these have drawn apart: Si–Si from 2.36 to 4.02 Å. No atom near it has a moment of 0.1 μB.", "energy_eV": {"HSE06": -4737.002}, "of_which_Kumagai_Oba_correction_eV": 0, "nearest_atoms": ["Cl -1.39 -0.35 0.81", "Ge 1.39 0.35 -0.81", "Si 0.33 -1.50 0.23", "Si -1.95 0.87 2.52", "Si 2.72 -1.05 -2.18", "Si 2.63 1.73 0.69", "Si -0.16 1.71 -2.04", "Si -1.43 -2.58 -0.91", "Si -3.07 1.94 0.73", "Si -2.98 -0.96 3.55", "Si -4.20 0.38 -0.67", "Si -2.82 -1.01 -2.05"], "next_state_found": {"method": "HSE06", "higher_by_eV": {"HSE06": 0.03}, "net_spin_μB": 1, "structure": "One Cl lies between the sites, with 1 Si at 2.11 Å and 1 Ge at 2.40 Å. One Ge lies between the sites, with 3 Si at 2.36 to 2.42 Å and 1 Cl at 2.40 Å. A 4-fold site of Si is empty, 1.36 Å from the Cl and 1.14 Å from the Ge. Those two atoms are 2.40 Å apart. Its largest moments, in μB, are 0.21 on Ge."}}, {"method": "HSE06, with r²SCAN's change to the finer mesh in its energy", "charge": -1, "stable_for_fermi_levels_eV": null, "net_spin_μB": 0, "structure": "One Cl lies between the sites, with 1 Si at 2.08 Å and 1 Ge at 2.64 Å. One Ge lies between the sites, with 6 Si at 2.38 to 2.98 Å and 1 Cl at 2.64 Å. A 4-fold site of Si is empty, 1.26 Å from the Cl and 1.47 Å from the Ge. Those two atoms are 2.64 Å apart.", "energy_eV": {"HSE06": -4735.799}, "of_which_Kumagai_Oba_correction_eV": 0.028}], "search": {"charges_tried": [-3, -2, -1, 0, 1, 2, 3], "r2SCAN_relaxations_in_the_small_cell": 407, "r2SCAN_relaxations_in_the_main_cell": 26, "HSE06_relaxations": 12}, "host_crystal": {"lattice": "relaxed in r²SCAN", "primitive_cell_Å": ["0.0000 2.7221 -2.7221", "-2.7221 -2.7221 0.0000", "0.0000 2.7221 2.7221"], "atoms_Å": ["Si -2.0415 0.6805 -2.0416", "Si -0.6805 2.0416 2.0416"], "static_permittivity_in_r2SCAN_xx_yy_zz": [11.7, 11.7, 11.7], "supercells": {"small": {"atoms": 64, "nearest_image_Å": 10.9}, "main": {"atoms": 216, "nearest_image_Å": 16.3, "matrix": [[-3, -6, -3], [-3, 0, 3], [-3, 0, -3]], "k_point": [0.23, -0.23, -0.25]}, "large": {"atoms": 512, "nearest_image_Å": 21.8}}}, "run_times": ["search of many r²SCAN relaxations, four at a time, in the small cell, 10 runs (64 to 65 atoms): 485 to 1,140 s each on 16 vCPUs (AMD EPYC).", "r²SCAN relaxation, in the main cell, 27 runs: 70 to 424 s each on 8 vCPUs (AMD EPYC, Intel Xeon).", "HSE06 band edges, in the primitive cell (2 atoms): 7 s on 32 vCPUs (AMD EPYC).", "r²SCAN band edges, in the primitive cell, 2 runs (2 atoms): 6 to 14 s each on 32 vCPUs (AMD EPYC).", "HSE06 relaxation, in the main cell, 13 runs: 7 to 21 s each on one H100.", "r²SCAN single point, in the main cell on 2×2×2 k-points, 20 runs: 87 to 302 s each on 16 vCPUs (AMD EPYC).", "r²SCAN single point, in the main cell, 9 runs: 63 to 138 s each on 8 vCPUs (AMD EPYC, Intel Xeon).", "r²SCAN relaxation, in the large cell: 113 s on 32 vCPUs (AMD EPYC).", "r²SCAN relaxation, in the large cell, 3 runs: 10 to 18 s each on one H100."]}